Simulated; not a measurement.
{"formula": "SrCr(PO4)2", "space_group": "C2/m", "property": "dielectric response", "method": {"name": "PBEsol+U (U = 2.8 eV on Cr) perturbation theory, at 0 K, in its magnetic order", "program": "dft", "known_error": "In our tests of PBEsol on magnetic insulators, nearly all with a U, the electronic permittivity was typically 17% above the measured one (17 crystals, whose mean errors ran from 5 to 40%), and the static one typically 15% off, mostly too high, and at worst by about 43% (19, many measured at room temperature)."}, "notes": ["The remaining notes are on the crystal's structure and ground state.", "r²SCAN+U can choose the wrong magnetic order, or give one to a crystal that really has none."], "caution": "Some of these results are doubtful; see the notes after them.", "values": {"static_permittivity": null, "electronic_permittivity": null, "ionic_permittivity": null, "refractive_index": null, "principal_refractive_indices": null, "birefringence": null, "reflectance_below_the_gap": null, "electronic_polarisability_Å3_per_formula_unit": null, "static_permittivity_tensor": null, "electronic_permittivity_tensor": null, "born_charges_e": null, "infrared_active_frequencies_cm-1": null, "permittivity_that_each_adds": null, "other_optical_frequencies_cm-1": null, "highest_polar_longitudinal_frequency_cm-1": null}, "structure": {"cell": {"a": 7.847, "b": 5.166, "c": 7.358, "beta": 94.75}, "sites": [["Sr", "2a", 0, 0, 0], ["Cr", "2c", 0, 0, 0.5], ["P", "4i", 0.3713, 0, 0.7123], ["O", "4i", 0.2327, 0, 0.5494], ["O", "4i", 0.3074, 0, 0.9], ["O", "8j", 0.0192, 0.2544, 0.3086]], "relaxed_in": "r²SCAN+U (U = 1 eV on Cr)", "starting_structure": "a calculated one from the Open Quantum Materials Database"}, "ground_state": {"method": "r²SCAN+U", "program": "dft", "energy_above_hull_meV_per_atom": 11, "magnetic_order": "ferromagnetic", "kind_of_order_is_decided_in_this_method": false}, "notes_on_the_results": {"notes": ["In r²SCAN+U the gap is under 0.3 eV, so the crystal was relaxed again in PBEsol+U, with a U of 2.8 eV on Cr. These results are for that crystal, and the structure that is given is the one from which it began. The new cell is 0.3% smaller, and its gap on the k-mesh is 0.16 eV.", "The numbers that follow are only as calculated, and are too unsure to count as results. In PBEsol+U the least direct gap is only 0.30 eV, just under our limit of 0.3 eV, below which the response to a field may not be converged.", "Electronic permittivity ε∞, with the ions held: 5.40 along b, and from 3.80 to 9.82 in the plane of a and c, with a mean of 6.34. Well below the gap and above the vibrations, the mean gives a refractive index of 2.518, and the birefringence is 1.184. The least direct gap is only 0.30 eV in PBEsol+U, whose gaps are usually too narrow, so the electronic permittivity and the figures that grow with it may be too large. In our tests r²SCAN's ε∞ was 7% above measurement in GaAs, but 29% in Cu₂O, whose band edge has d states.", "Born charges in e, as means over directions: Sr +2.76 (principal values +2.35, +2.35 and +3.59), Cr +4.98 (principal values +3.11, +4.98 and +6.83), P +4.38 (principal values +2.84, +4.70 and +5.59), O1 −2.20 (principal values −4.84, −1.05 and −0.70), O2 −1.83 (principal values −2.38, −1.62 and −1.49), O3 −2.11 (principal values −3.78, −1.54 and −1.02).", "The static permittivity is too unsure to count as a result. It rests on a polar vibration so soft, at 27 cm⁻¹, that a small error in the forces would change it by more than a fifth. As calculated, the static permittivity would be 91.2 along b, and from 8.15 to 19.8 in the plane of a and c, with a mean of 39.7. The polar vibrations' mean frequency, weighted by what each adds and taken over inverse squares, is only roughly 30 cm⁻¹.", "Optical vibrations at Γ, without the longitudinal shift, run from 27 to 1143 cm⁻¹, and number 33. The lowest optical vibration's kinetic energy is 54% Sr and 40% O, and the highest one's 58% O and 42% P. With the field that a long polar wave brings, the highest frequency in any direction is 1144 cm⁻¹.", "The remaining notes are on the crystal's structure and ground state.", "The magnetic order is undecided, since the lowest states are too close to rank with confidence.", "The gap depends on the order: in r²SCAN+U and on the same k-points, another state, with opposed spins and no net moment, has a gap that is 0.37 eV wider.", "In our tests on oxides of tetravalent or pentavalent Cr, so narrow a gap in r²SCAN with a U was typically a quarter of HSE06's. So it may be several times too narrow, though the only one that we could set against measurement was too wide."]}, "run_times": {"this_property": ["PBEsol+U single point, 8 runs (12 atoms, spin-polarised): from 9 s (48 k-points, light settings) to 18 s (64 k-points) on 4 vCPUs (AMD EPYC), summing to 1.7 min.", "PBEsol+U single point, 2 runs (12 atoms, spin-polarised): 11 s (288 k-points) and 15 s (384 k-points) on 16 vCPUs (AMD EPYC).", "PBEsol+U search for the lowest filling of the orbitals, 2 runs (12 atoms, 18 k-points, spin-polarised, light settings): 6 to 41 s each on 4 vCPUs (AMD EPYC).", "PBEsol+U relaxation (12 atoms, 128 k-points, spin-polarised, 7 steps): 9 s on 16 vCPUs (AMD EPYC).", "PBEsol+U single point with band energies, 2 runs (12 atoms, 288 k-points, spin-polarised): 11 s (bands at 236 k-points) and 11 s (bands at 52 k-points) on 16 vCPUs (AMD EPYC).", "PBEsol+U DFPT Γ-point phonons, permittivity and Born charges with their ground state (12 atoms, 288 k-points, further k-points of its own for the field's response, spin-polarised): 2.5 min on 16 vCPUs (AMD EPYC).", "PBEsol+U DFPT Γ-point phonons with their ground state (12 atoms, 1,024 k-points, spin-polarised): 3.6 min on 16 vCPUs (AMD EPYC).", "Together these used 2.0 vCPU-hours."]}}